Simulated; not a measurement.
{"formula": "CrNpMoO6", "space_group": "P-31c", "property": "magnetic ground state among collinear orders", "method": {"name": "r²SCAN+U (U = 1 eV on Cr and 2.7 eV on Mo)", "program": "dft", "known_error": "On oxides and halides with a U in our tests, it told rightly whether a magnet has a net moment or is an antiferromagnet in 158 of 184, missed measured ordered moments by 0.3 μB on average, and gave an order to 10 of 11 that really have none."}, "notes": ["The moments are spins alone, and a site's is that within a sphere whose radius is about 0.4 of its atom's shortest bond. That holds only a third to three quarters of a 4d or 5d ion's spin.", "The values with spin–orbit coupling rest on a further run, with no atom moved and the spins started along c. All the others leave it out. A small change in an actinide's spin doesn't show that the coupling matters little.", "A partly filled 5f shell has several states in r²SCAN, and a calculation can end in one that is up to 0.1 eV per atom above the lowest, with another gap and another ranking of the magnetic orders.", "The moments on neptunium are the spins alone, without the orbital moment, which opposes the spin and is usually as large or larger. The real moments on neptunium, and their order, may be quite different, or they may vanish.", "The fillings of the 5f orbitals in these states weren't compared, so some of the difference between them may not be a coupling of the spins.", "r²SCAN puts the filled 5f levels of neptunium too high and the empty ones too low, so the real gap may be much wider than r²SCAN's, as it was by 1.5 to 2 eV in our tests of three dioxides."], "caution": "Some of these results are doubtful; see the notes after them.", "values": {"magnetic_order": "ferromagnetic", "kind_of_order_is_decided_in_this_method": true, "net_moment_μB_per_formula_unit": 7.0, "magnetisation_T": 0.77, "site_moments_μB": {"Cr": 2.39, "Np": 1.41, "Mo": 1.73, "O": -0.06}, "with_spin_orbit": {"sizes_of_spin_moments_μB": {"Cr": 2.39, "Np": 1.29, "Mo": 1.73}, "net_spin_moment_μB_per_formula_unit": 6.92}, "without_it_on_the_same_k_points": {"sizes_of_spin_moments_μB": {"Cr": 2.39, "Np": 1.41, "Mo": 1.73}, "net_spin_moment_μB_per_formula_unit": 7.0}, "list_of_orders": [{"order": "parallel spins", "energy_meV_per_magnetic_atom": 0}, {"order": "spins opposed in 1/3 of the Cr–Np pairs at 3.02 Å, 1/3 of the Cr–Mo pairs at 3.76 Å and none of the Mo–Mo pairs at 4.50 Å", "energy_meV_per_magnetic_atom": 26}, {"order": "spins opposed in none of the Cr–Np pairs at 3.02 Å, half of the Cr–Mo pairs at 3.76 Å and none of the Mo–Mo pairs at 4.50 Å", "energy_meV_per_magnetic_atom": 27}, {"order": "Cr opposed to Np and Mo (spins opposed in all of the Cr–Np pairs at 3.02 Å, all of the Cr–Mo pairs at 3.76 Å and none of the Mo–Mo pairs at 4.50 Å)", "energy_meV_per_magnetic_atom": 36}, {"order": "Cr and Np opposed to Mo (spins opposed in none of the Cr–Np pairs at 3.02 Å, all of the Cr–Mo pairs at 3.76 Å and none of the Mo–Mo pairs at 4.50 Å) (0.9 μB on Np)", "energy_meV_per_magnetic_atom": 53}]}, "structure": {"cell": {"a": 5.23, "c": 8.99}, "sites": [["Cr", "2c", "1/3", "2/3", 0.25], ["Np", "2d", "2/3", "1/3", 0.25], ["Mo", "2b", 0, 0, 0], ["O", "12i", 0.0142, 0.3467, 0.1309]], "relaxed_in": "r²SCAN+U (U = 1 eV on Cr and 2.7 eV on Mo)", "starting_structure": "a calculated one from the Alexandria database"}, "ground_state": {"method": "r²SCAN+U", "program": "dft", "energy_above_hull_meV_per_atom": 116}, "notes_on_the_results": {"notes": ["By their coarse meshes of k-points, the list's energies can be several meV off.", "This is the lowest state found from 15 collinear starts. The list's distances and energies, per Cr or Np or Mo atom, are from rougher runs with fewer k-points, on the structure relaxed from parallel spins. With the two compared states relaxed and with the full k-points, the best other state (spins opposed in none of the Cr–Np pairs at 3.02 Å, half of Cr–Mo at 3.76 Å and none of Mo–Mo at 4.50 Å) lies 25 meV per Cr or Np or Mo atom higher. The list leaves out further states, from +29 up."]}}